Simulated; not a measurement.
{"formula": "SrCa3GeSi3", "space_group": "Pmm2", "property": "electric field gradients and quadrupole couplings", "method": {"name": "r²SCAN", "program": "dft", "known_error": "In our tests on 74 crystals, 83 quadrupole couplings of various elements lay typically 10% from the measured ones, and within 25% four times in five, though small ones can be far off."}, "notes": ["The gradients are for atoms at rest. Vzz is the tensor's principal value of largest size. A coupling is the size of eQVzz/h, for the isotope's tabulated quadrupole moment Q (Stone, IAEA, INDC(NDS)-0833, 2021). A site's number counts its element's sites in the structure's order."], "caution": "Some of these results are doubtful; see the notes after them.", "values": {"sites": {"Sr": {"Vzz_1e21_V_per_m2": -1.43, "asymmetry": 0.64, "isotope": "87Sr", "quadrupole_coupling_size_MHz": 10.5, "highest_NQR_line_MHz": 1.69}, "Ca1": {"Vzz_1e21_V_per_m2": -0.54, "asymmetry": 0.69, "Vzz_axis": "along a", "isotope": "43Ca", "quadrupole_coupling_size_MHz": 0.533, "highest_NQR_line_MHz": 0.108}, "Ca2": {"Vzz_1e21_V_per_m2": -0.81, "asymmetry": 0.25, "Vzz_axis": "along a", "isotope": "43Ca", "quadrupole_coupling_size_MHz": 0.799, "highest_NQR_line_MHz": 0.17}, "Ca3": {"Vzz_1e21_V_per_m2": -1.21, "asymmetry": 0.91, "Vzz_axis": "along a", "isotope": "43Ca", "quadrupole_coupling_size_MHz": 1.2, "highest_NQR_line_MHz": 0.233}, "Ge": {"Vzz_1e21_V_per_m2": -11.1, "asymmetry": 0.43, "isotope": "73Ge", "quadrupole_coupling_size_MHz": 52.7, "highest_NQR_line_MHz": 8.65}, "Si1": {"Vzz_1e21_V_per_m2": 2.97, "asymmetry": 0.92}, "Si2": {"Vzz_1e21_V_per_m2": -3.77, "asymmetry": 0.87}, "Si3": {"Vzz_1e21_V_per_m2": 3.19, "asymmetry": 0.93}}}, "structure": {"cell": {"a": 3.964, "b": 4.612, "c": 10.931}, "sites": [["Sr", "1a", 0, 0, 0], ["Ca", "1b", 0, 0.5, 0.4981], ["Ca", "1c", 0.5, 0, 0.7168], ["Ca", "1d", 0.5, 0.5, 0.2303], ["Ge", "1d", 0.5, 0.5, 0.9206], ["Si", "1a", 0, 0, 0.2964], ["Si", "1b", 0, 0.5, 0.7803], ["Si", "1c", 0.5, 0, 0.4304]], "relaxed_in": "r²SCAN", "starting_structure": "a calculated one, made by putting other elements into a structure from the Materials Project or the Crystallography Open Database and relaxing it with the learned potential PET-OMat"}, "ground_state": {"method": "r²SCAN", "program": "dft", "energy_above_hull_meV_per_atom": 19, "magnetic_order": "none"}, "notes_on_the_results": {"notes": ["At Sr, Ge, Si1, Si2 and Si3, a coarser mesh of k-points may change the gradient by up to a quarter, or by 0.04 × 10²¹ V/m² where it is small.", "Where the asymmetry is near 1, Vzz's sign and axis say little."]}, "run_times": {"this_property": ["r²SCAN single point with electric field gradients, 2 runs (8 atoms): 14 s (960 k-points) and 23 s (1,950 k-points) on 16 vCPUs (AMD EPYC)."]}}